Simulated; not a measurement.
{"formula": "Zr2V3Si", "space_group": "P6_3/mmc", "property": "electric field gradients and quadrupole couplings", "method": {"name": "r²SCAN", "program": "our DFT code", "known_error": "In our tests on 74 crystals, none a known magnet or with a U, 83 quadrupole couplings lay typically 10% from the measured ones, but small ones can be far off, and in four salts with nearly degenerate d orbitals Fe's Mössbauer splittings were mostly 1.6 to 3 times too large."}, "notes": ["The gradients are for atoms at rest. Vzz is the tensor's principal value of largest size. A coupling is the size of eQVzz/h, for the isotope's tabulated quadrupole moment Q (Stone, IAEA, INDC(NDS)-0833, 2021).", "The gradients are those of the magnetic state, whose order, uneven filling of the orbitals or slight distortion can give a site a gradient or an asymmetry that the structure's symmetry forbids. Where it makes a site's atoms differ, the largest is given. An NQR line leaves out the hyperfine field of that order, which would split it.", "The remaining notes are on the crystal's structure and ground state.", "r²SCAN can give a metal moments that are too large, or that the real one lacks, and can choose the wrong order."], "caution": "Some of these results are doubtful; see the notes after them.", "structure": {"cell": {"a": 5.209, "c": 8.552}, "sites": [["Zr", "4f", "1/3", "2/3", 0.0563], ["V", "6h", 0.8265, 0.653, 0.25], ["Si", "2a", 0, 0, 0]], "relaxed_in": "r²SCAN", "starting_structure": "a calculated one from the Alexandria database"}, "values": {"sites": {"Zr": {"Vzz_1e21_V_per_m2": -5.58, "asymmetry": 0.1, "isotope": "91Zr", "quadrupole_coupling_size_MHz": 23.8, "highest_NQR_line_MHz": 7.12}, "V": {"Vzz_1e21_V_per_m2": -2.86, "asymmetry": 0.35, "Vzz_axis": "at right angles to c", "isotope": "51V", "quadrupole_coupling_size_MHz": 3.6, "highest_NQR_line_MHz": 0.762}, "Si": {"Vzz_1e21_V_per_m2": -2.6, "asymmetry": 0.07}}}, "ground_state": {"method": "r²SCAN", "program": "our DFT code", "energy_above_hull_meV_per_atom": 93, "magnetic_order": "ferrimagnetic"}, "repeats": [{"of": "a calculation of field gradients", "report": ["Electric field gradients at V, by VASP in r²SCAN, for the crystal at rest. Vzz is the tensor's principal value of largest size, in 10²¹ V/m², and η its asymmetry. C_Q is the size of eQVzz/h, for ⁵¹V, which has spin 7/2 and Q = −52 mb. Every atom is held where it was in our DFT code's calculation of the field gradients.", "V: Vzz = −3.02 to −2.88 at right angles to c and η = 0.08 to 0.38, so ⁵¹V has C_Q = 3.62 to 3.80 MHz and its highest NQR line at 0.776 to 0.803 MHz.", "Vzz at other sites: Zr −5.62, Si −2.70.", "In our tests in r²SCAN, gradients of over 10²¹ V/m² differed between the two codes by 2.5% in the median, and by 14% or more at one site in ten.", "The number of sites follows from the structure, which the repeat holds, so it isn't checked."]}], "notes_on_the_results": {"notes": ["By Löwdin's projections, V's d orbitals hold 3.96 electrons, and dxy + dx²−y² − (dxz + dyz)/2 − dz² is −0.18, with z along the axis of Vzz. These counts move charge from anions to cations, so they compare only between sites with like neighbours, and to about 0.03 electron. A positive imbalance makes Vzz more positive, but uneven p orbitals, which aren't counted, often outweigh it.", "At Zr and Si, a coarser mesh of k-points may change the gradient by up to a quarter, or by 0.04 × 10²¹ V/m² where it is small.", "The remaining notes are on the crystal's structure and ground state.", "A non-collinear magnetic order, of which none was calculated, is likely to be lower.", "In its magnetic order, a distortion shifts atoms by up to 0.02 Å, which is averaged out in the structure that is given."]}, "run_times": {"this_property": ["Our DFT code, r²SCAN single point with electric field gradients, 2 runs (12 atoms, spin-polarised): 57 s (500 k-points) and 1.8 min (1,008 k-points) on 16 vCPUs (Intel Xeon).", "Our DFT code, r²SCAN single point (12 atoms, 500 k-points, spin-polarised): 93 s on 16 vCPUs (Intel Xeon).", "Together these used 69 vCPU-minutes."]}}